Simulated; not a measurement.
{"formula": "Sc2Fe3Cu", "space_group": "P6_3/mmc", "property": "plasma frequency and Fermi velocity", "method": {"name": "r²SCAN", "program": "The DFT code and BoltzTraP2 26.3.1", "known_error": "In our tests on 28 metals, its plasma frequencies missed the measured ones by 13% in the median and were mostly too high, most of all in the magnets Fe and FeSn, at 1.7 and 2.6 times the measured."}, "notes": ["BoltzTraP2 interpolated the bands from 105 irreducible k-points. The sums over the Fermi surface are at 300 K, without spin–orbit coupling. The plasma frequency is Drude's, unscreened. All electrons are taken to have one mean free path λ, which isn't calculated. Correlations that make electrons heavier are left out.", "These are the figures of the magnetic order that is given, and can change much with that order.", "The remaining notes are on the crystal's structure and ground state.", "r²SCAN puts the magnetic metals Cr, Fe and Co too low in energy beside many of their compounds, so one that has been made can seem unstable, most of all where that element is among its competing phases.", "r²SCAN can give a metal moments that are too large, or that the real one lacks, and can choose the wrong order."], "structure": {"cell": {"a": 4.957, "c": 8.315}, "sites": [["Sc", "4f", "1/3", "2/3", 0.0638], ["Fe", "6h", 0.83, 0.66, 0.25], ["Cu", "2a", 0, 0, 0]], "relaxed_in": "r²SCAN", "starting_structure": "a calculated one from the Alexandria database"}, "values": {"plasma_frequency_eV": 3.12, "rms_fermi_velocity_1e5_m_per_s": 2.95, "resistivity_times_mean_free_path_1e-16_ohm_m2": 18.0, "lowest_plasma_frequency_eV": 3.05, "highest_plasma_frequency_eV": 3.25, "resistivity_times_mean_free_path_along_best_axis_1e-16_ohm_m2": 17.1, "resistivity_times_mean_free_path_along_worst_axis_1e-16_ohm_m2": 18.4, "spin_polarisation_of_current_percent": 45}, "ground_state": {"method": "r²SCAN", "program": "dft", "energy_above_hull_meV_per_atom": 66, "magnetic_order": "ferrimagnetic"}, "notes_on_the_results": {"notes": ["The plasma frequency is 3.05 eV in the ab plane and 3.25 along c, with a root mean square of 3.12.", "The resistivity times λ is 18.4 × 10⁻¹⁶ Ω m² in the ab plane and 17.1 along c, with a harmonic mean of 18.0.", "The mean plasma frequency is 2.66 eV for the majority spin and 1.63 eV for the minority spin, which add in squares. In these sums the two spins have 0.19 and 0.44 states per eV and atom, with root-mean-square velocities of 4.53 and 1.86 × 10⁵ m/s. With one relaxation time, the current's spin polarisation is 45%, in favour of the majority spin."]}, "run_times": {"this_property": ["r²SCAN single point with band energies, 3 runs (12 atoms, 600 k-points, spin-polarised): from 29 s (bands at 105 k-points) to 55 s (bands at 320 k-points) on 16 vCPUs (Intel Xeon), summing to 1.9 min.", "BoltzTraP2, band interpolation and Boltzmann transport, 2 runs (12 atoms, 18 bands): 9 s (105 irreducible k-points) and 10 s (56 irreducible k-points) on 4 vCPUs (AMD EPYC).", "Together these used 32 vCPU-minutes."]}}